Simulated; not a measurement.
{"film": "Ni", "face": "Ni(111)", "precursor": "Ni(acac)2", "co_reactants": ["HCHO"], "abbreviations": {"Hacac": "acetylacetone (enol), C5H8O2", "acac": "acetylacetonate, C5H7O2"}, "about": "A calculated cycle of thermal atomic layer deposition (ALD), in growth on one face of the film itself, so it says nothing of nucleation on another material. Its values are calculated, and use a measurement only where they say so. The precursor and the process may never have been tried, and volatility wasn't calculated. * marks an adsorbed species, (g) a gas and (s) a solid. Formulas show which atoms are joined, and no multiple bonds.", "caveat": "In rev-vdW-DF2's tests of this slab with Cl, CO and an adatom, a finer k-mesh than the energies' moved an energy of adsorption by up to 0.01 eV (0.8%), a wider cell (where the site was the same) by 0.007 eV (0.4%), and more held layers by 0.01 eV (0.6%), where the percentages are of those energies' mean size. r²SCAN+rVV10 makes the clean slab a stronger magnet than rev-vdW-DF2 does (0.81 μB an atom against 0.65), and can stand apart on it: counted from CH₄ and H₂, it puts a C atom 0.48 eV higher, against at most 0.13 on the pure metals without spin.", "series": ["Thermal ALD on Ni(111) with HCHO, in which the metal's precursor changes", "Thermal ALD on Ni(111) from Ni(acac)2, in which the co-reactant changes", "Thermal ALD from Ni(acac)2 and HCHO, in which the film or its face changes"], "conditions": "Ni(acac)2 at 10 Pa for 2 s, then HCHO at 100 Pa for 10 s, each followed by 5 s in vacuum.", "method": {"slab": "The slab was cut from the crystal at rev-vdW-DF2's lattice (a = 3.497 Å), and is 6.1 Å thick, with its lowest 50% of atoms held. It's a magnet in rev-vdW-DF2, with up to 0.7 μB on an atom, and the learned potentials that proposed its structures take no spin.", "dft": "Plane-wave PAW DFT in our DFT code. Each adsorbed fragment and each step was calculated alone on a slab about 11 to 14 Å wide. Learned potentials proposed poses and paths, and rev-vdW-DF2 gave the structures and the adsorbates' harmonic vibrations. r²SCAN+rVV10, optB88-vdW and RPBE are single points on those. optB88-vdW is close kin to rev-vdW-DF2, so their agreement shows little. RPBE has no dispersion, and can leave a molecule unbound on those structures, which acts as a false barrier to its landing, so its kinetics means little for bulky precursors.", "network": "The steps were listed by rule: the loss of each ligand, the scissions of small fragments, chosen transfers of H and of ligands, and the ways to volatile products. A step outside that list may be faster. A metal complex or silane that any of our cycles doses is taken only in the pose in which it lands, even where a step makes it on the face. Some have a form that is lower by 0.2 to about 2 eV, so such a step can be far too slow. A larger ligand breaks down only by the one or two routes that a rough search with the learned potential PET-MAD found easiest, and takes H in one order. That choice matters: for one Ru precursor, adding other cycles' carbon fragments cut the growth 7 to 600 times, and the precursor's own deposition thousands of times.", "rates": "Harmonic transition-state theory, on the adsorbates' own modes less a saddle's lowest, with those under 50 cm⁻¹ raised to that, and ideal gases with their full entropy. There's no tunnelling, and equivalent paths count once. Diffusion and a molecule's landing in its adsorbed state are assumed to have no barrier. An atom joins or leaves a solid, with no barrier, as a bare adatom. On a flat face a lone one usually lies well above the solid, so the last ligand may leave more easily at a real step or island. A metal atom can also do so with one of the face's O, as at a kink, and in a further run with one halogen. Either can give etching, which may or may not be real. Where DFT's layers of a compound film's own elements, or of Al or Zn, gather into islands, atoms also pass straight between those and the solids, which can speed etching as well as growth, though a step's values are a lone adatom's. Other atoms first have to leave theirs.", "simulation": "Our own mean-field rate equations, with 15 sites a nm² and nothing fitted to measurements, ran from the clean face for up to 100 cycles. Residues can go on building up for thousands, so even a growth that isn't marked as still changing may later fall, or stop. By-products never return, one with a metal, Si or B but no C or H leaves no faster than its vapour pressure in that functional allows (where it isn't also a reactant, and the calculated solids and 100 Pa of O2 can make it up; RPBE's is often many powers of ten above the others', and can give false etching), and the face keeps its structure. In a cycle, residues stay on top and block the face, and a solid that their chemical potentials favour is only noted. The precursor was also run by itself, on the steps that all its cycles on this face share, and once more with its metal's carbides, nitrides, oxides and phosphides free to grow and one atomic layer of the film within reach. Any carbon of its own can also become graphite, with no barrier, in a third such run, and in no other. In those three its own O, and its N except on a nitride, are crowded as its other fragments are. No other solid has a surface of its own, so the model can miss the growth of an oxide that ends a real window. The cycles ended sooner only where they repeated exactly, or were very slow to integrate. Any others are marked as still changing if their deposit varied by over 5% plus 0.005 atoms a nm² in the last 30, unless they swing. A swing's mean can depend on the time steps. Bare foreign adatoms that are under 1e-20 a site name no solid, unless the face also holds islands of them, or bare carbon chains.", "crowding": "A fragment's binding weakens as in DFT's layers of it, or of one with the same two or more atoms other than H, and steeply beyond the densest, which a small cell can make too sharp for a large ligand. Any other, and NH3, is raised by the layer's spreading pressure times its van der Waals footprint, and if it's volatile by at most its binding. Any attraction in DFT's layers is left out, unless single atoms gather into islands. A gas with a calculated vapour pressure counts as volatile above 1e-4 Pa, a sharp switch that can itself start or stop the growth. Only this cycle's own layers lend their curves, so another cycle on this face may crowd the same fragment differently. A molecule that may lie on top of the layer takes almost no room, so one that evaporates slowly can pile up past a layer. A metal complex's saddle is raised as its reactants are, and any other by the mean of its two sides. There are no hydrogen bonds between unlike species, so NH3 and H2O are hindered too much. In 5678 of our rev-vdW-DF2 calculations of a fragment or a saddle in a layer of another, made after this rule was chosen, the mean rise was 0.52 eV, and 0.80 eV by this rule, whose mean error was 0.50 eV (77% of the rises' mean size). 40% of those layers were of O, CO, Cl or F, and 75% on pure metals. A full layer can jam, since a step's products need their whole size in it, which can give a false lack of growth. Growth can be very sensitive to those sizes: making one residue 7% smaller cut one cycle's a hundredfold, and giving fragments that differ only in H their own sizes, in place of one, moved some onsets by over 200 K, in several functionals alike. The model also assumes that H crowds only H, that bare metal atoms crowd only each other, that a co-reactant's own O, N, halogen, Si, B, Al or Zn species crowd only each other (but for O beside a halide or oxide precursor), and that all the rest crowd each other. In DFT's layers those groups do crowd each other. The assumption stands in for a real layer's defects and for reactions on top of it, so the groups' amounts can add up to more than a real face holds. One further run has a single group. Where a layer was calculated in two cells, and its lone fragment binds more strongly in the wider one than in the narrower, that gain is left out, as is any smaller repulsion."}, "checks_against_measurements": ["This model missed our pass mark against published processes (70% of each outcome right, and temperatures within 50 K, better than guessing their median and 75% in order). So did an earlier version, whose cases guided its changes. It ran at its own doses, on flat faces, and is fitted to no case, but wasn't built blind to any. Growth counted, self-limited or not, at any temperature that the paper tried, unless one foreign solid stayed favoured. The figures are rev-vdW-DF2's. Its new cases are too few for a pass. Of 6 processes that grew the metal, it grew it in 3, but all of those are just old cases with one more dose. In 6 that grew an oxide or a nitride, it grew no metal, but nothing else either. For 7 precursors, its temperatures of decomposition were a mean 219 K from the published ones (42% of the absolute temperature; +162 K with its sign), or 120 K (23%; +40 K) if their carbon can become graphite, against 85 K for guessing their median. Many of the published ones are only upper bounds, and one is disputed. On the old cases, which are no test of the changes, it grew the metal in 19 of the 24 that did (RPBE in 4, and rev-vdW-DF2 in 2 if every adsorbate crowds every other), and wrongly in 3 of the 11 that didn't. It was off by 78 K (16%; +58 K) in 18 lowest reported temperatures of growth, against 47 K for guessing, and by 267 K (50%; +255 K) in 8 of decomposition, or 126 K (24%; +37 K) with graphite, against 86 K. Temperatures outside 50 to 650 °C count as those ends, and without graphite 9 of the 15 precursors didn't decompose below 650 °C. Most of the processes that grew the metal burn the ligands of Ru, Rh or Ir, and none confirms the model's growth from a chloride, or of a silicide or an aluminide.", "The model also missed our pass mark on published processes for Co, Cu, Ni, Pt, W and four nitrides, with no silicide or aluminide among them. They were listed beforehand, but the model was then changed after runs on closely related cycles, and a few weren't calculated. In rev-vdW-DF2 it grew the metal in 13 of 15 that did (7 if every adsorbate crowds every other, and 4 in RPBE), though two of those were only a Cu precursor's own decomposition. The count stayed at 13 until more of nitrogen's steps were added, which made it 14, but that came after these results had been seen, so the gain is no test. It grew the metal in just 2 of 12 more that had been set aside as poorer tests. It grew a conducting nitride in 2 of 10 that did, and only from 450 °C. Of 28 that gave an oxide, another nitride or nothing, it wrongly grew the conductor in 11 (4 with that crowding), and nothing in 14. With O₂ or O₃ as the only co-reactant, all 12 processes of Co, Cu, Ni and W really gave oxides, but it gave the metal in 7. It was off by a mean 122 K (23% of the absolute temperature; +89 K with its sign) in 11 lowest reported temperatures of growth, most of all on the nitrides, against 79 K for guessing their median. In 11 temperatures of decomposition, many only bounds and none on Cu or Ni, it was off by 264 K (51%; +264 K), or 135 K (26%; +84 K) with graphite, against 66 K. Those figures count as 650 °C the 2 that didn't grow below that, and the 7 that didn't decompose (1 with graphite).", "Against the tabulated enthalpies of 26 whole reactions of 12 precursors (halides, carbonyls and RuO₄), for each molecule of precursor, the mean absolute error was 1.57 eV (47% of the mean size) in rev-vdW-DF2, 1.59 (47%) in r²SCAN+rVV10, 1.94 (57%) in optB88-vdW and 1.76 (52%) in RPBE. Every one was too far uphill in every method, so the methods' spread doesn't show this error. VASP repeated three of them in all but RPBE, and was a further 0.05 to 0.36 eV uphill (2% to 13% of the error). In rev-vdW-DF2, 93 differences between them of over 0.3 eV (5.1 on average) were 15% off, and 95% had the right sign. So rev-vdW-DF2 missed our pass mark (0.5 eV and 15%). For 3 that burn two precursors' ligands, the mean absolute error was 5.53 eV (8.9% of the mean size) in rev-vdW-DF2, 4.46 (7.1%) in r²SCAN+rVV10, 5.67 (9.1%) in optB88-vdW and 4.88 (7.8%) in RPBE. So rev-vdW-DF2 missed our pass mark (the same).", "Against 15 barriers of small molecules on Ru, Rh, Ir and NiAl, derived from measurements (three are those of functionals that match molecular beams, one of them RPBE), the mean absolute error was 0.41 eV (46% of the mean size) in rev-vdW-DF2, 0.50 (55%) in r²SCAN+rVV10, 0.35 (39%) in optB88-vdW and 0.16 (18%) in RPBE. On average rev-vdW-DF2 put the 7 from the gas 0.56 eV (77%) too low, the 5 splittings on the surface 0.29 eV (31%) too low and the 3 recombinations 0.28 eV (22%) too high. In rev-vdW-DF2, 29 differences between them of over 0.2 eV (0.87 on average) were 58% off, and 86% had the right sign. So rev-vdW-DF2 missed our pass mark (0.2 eV and 25%, with differences under 50% off and 85% right in sign). RPBE met it. Trends between faces are barely tested. No measured case had a halogen, a precursor or a large ligand, or was on Mo or a silicide.", "Against 9 binding energies of H, O and small molecules on Ru, Rh and Ir, derived from measurements, the mean absolute error was 0.33 eV (29% of the mean size) in rev-vdW-DF2, 0.49 (43%) in r²SCAN+rVV10, 0.33 (29%) in optB88-vdW and 0.29 (25%) in RPBE. In rev-vdW-DF2, all of them were too strong. RPBE's error is mostly that of NH₃ and two alkanes, which it binds too weakly or not at all. In rev-vdW-DF2, 7 differences between them of over 0.2 eV (0.61 on average) were 25% off, and 100% had the right sign. So rev-vdW-DF2 missed our pass mark (0.2 eV and 25%, with differences under 50% off and 85% right in sign). Trends between faces are barely tested. No measured case had a halogen, a precursor or a large ligand, or was on Mo or a compound."], "this_network": {"fragments": 49, "steps": {"with a saddle": 74, "with no saddle on their lowest proposed path": 1}, "layers": 11}, "how_steps_are_given": "Each functional's list is the reaction energy and the barrier (electronic, in eV), and log10 of the rate constant per second at 200, 300 and 400 °C. All are for the bare face, and count from reactants that lie apart, so crowding changes them. A rate is the constant times each reactant's coverage, and a landing's is for one site at its dose's pressure. The bonds and the prefactor are rev-vdW-DF2's, and the prefactor goes with the electronic barrier at 300 °C. The lists of fastest steps rank only scissions, chosen transfers and desorption, and not additions or most other reverse steps, which may be faster.", "cycle": {"simulation": "rev-vdW-DF2's at 325 °C", "outcome": "self-limited growth, with solid C favoured", "its last cycle's balance for each Ni atom, to two figures, without traces but with side reactions, which an endless supply of gas can make huge": "Ni(acac)2(g) + 16000 HCHO(g) → Ni(s) + 0.091 C2H4(g) + 5.5 CO2(g) + 5.7 C2H2(g) + 16000 CO(g) + 16000 H2(g) + 0.065 H2O(g)", "route": "One closed route along that cycle's net flows, for one unit of Ni. Others run beside it, so its net reaction needn't be the balance.", "net": {"reaction": "Ni(acac)2(g) + 3/2 HCHO(g) → Ni(s) + 3 C2H2(g) + 11/2 CO(g) + 11/2 H2(g)", "electronic energy, and free energy at 200, 300 and 400 °C with each gas at 1 bar, in eV": {"rev-vdW-DF2": [13.99, 4.37, 2.71, 1.05], "r²SCAN+rVV10": [15.29, 5.67, 4.01, 2.34], "optB88-vdW": [13.58, 3.97, 2.31, 0.64], "RPBE": [12.15, 2.53, 0.87, -0.79]}, "agreement": "The functionals agree on the sign at 300 °C, where they differ by up to 3.14 eV, or 127% of its mean size.", "by_other_methods": {"about": "Enthalpy at 298 K, partly from measurement. The gases and the solid's free atoms are in each method, in Gaussians, with rev-vdW-DF2's vibrations. The atoms condense by their elements' measured enthalpies of sublimation (CRC Handbook, 2000), and a compound forms from its elements in rev-vdW-DF2. It has no spin–orbit coupling, whose lowering of a heavy atom would put deposition further downhill. No rate or simulation uses it. Against the tabulated enthalpies of 12 reductions of gaseous halides and oxides by H₂, the mean absolute error was 0.46 eV (20% of the mean size) in ωB97M-V, 0.55 (23%) in ωB97M(2) and 0.35 (15%) in CCSD(T). So ωB97M-V missed our pass mark (0.5 eV and 15%). On the 26 reactions by which the slabs' methods were checked, the mean absolute error was 0.72 eV (21% of the mean size) in ωB97M-V, 0.85 (25%) in ωB97M(2) and 0.32 (9.4%) in CCSD(T). On the 3 that burn ligands, the mean absolute error was 1.68 eV (2.7% of the mean size) in ωB97M-V, 1.68 (2.7%) in ωB97M(2) and 0.32 (2.1%) in CCSD(T) (on the 1 that gave a value). No scored case had Rh or Ir. The double hybrid ωB97M(2) can break down on Ni and Co complexes: it gives 4.0 eV for Ni(CO)4 → Ni + 4 CO, over twice CCSD(T)'s 1.9. No scored case had Co.", "enthalpy_at_25_°C_eV": {"CCSD(T)": 10.21, "ωB97M-V": 10.54, "ωB97M(2)": 10.91}}}, "doses": [{"dose": "Ni(acac)2", "sum": "Ni(acac)2(g) → Ni(s) + 4 CO(g) + 11/2 H2(g) + 3 CHC*", "steps": [{"step": "Ni(acac)2(g) → Ni(acac)2*", "rev-vdW-DF2": [-2.17, 0.0, 3.7, 3.7, 3.6], "r²SCAN+rVV10": [-2.93, 0.0, 3.7, 3.7, 3.6], "optB88-vdW": [-2.18, 0.0, 3.7, 3.7, 3.6], "RPBE": [1.53, 1.53, -20.2, -17.4, -15.4]}, {"step": "Ni(acac)2* → Ni(CH3C(O)CHC(CH2)O)(acac)* + H*", "rev-vdW-DF2": [-0.3, 0.44, 10.3, 10.9, 11.4], "r²SCAN+rVV10": [-0.62, 0.17, 13.0, 13.1, 13.1], "optB88-vdW": [-0.28, 0.49, 9.8, 10.5, 11.0], "RPBE": [-0.27, 0.43, 10.5, 11.1, 11.5], "bonds_at_the_saddle": "C–H 1.45 Å", "log10_prefactor": 14.8}, {"step": "Ni(CH3C(O)CHC(CH2)O)(acac)* → Ni(acac)* + CH3C(O)CHC(CH2)O*", "rev-vdW-DF2": [0.56, 0.98, 3.1, 5.0, 6.2], "r²SCAN+rVV10": [0.72, 1.06, 2.3, 4.2, 5.6], "optB88-vdW": [0.54, 0.96, 3.4, 5.2, 6.4], "RPBE": [-0.55, 0.63, 6.8, 8.0, 8.8], "bonds_at_the_saddle": "Ni–O 2.53 Å", "log10_prefactor": 13.6}, {"step": "Ni(acac)* → Ni(CH3C(O)CHC(CH2)O)* + H*", "rev-vdW-DF2": [-0.26, 0.46, 8.8, 9.4, 9.8], "r²SCAN+rVV10": [-0.41, 0.36, 9.8, 10.2, 10.5], "optB88-vdW": [-0.16, 0.6, 7.3, 8.1, 8.7], "RPBE": [0.6, 1.32, -0.3, 1.8, 3.3], "bonds_at_the_saddle": "C–H 1.45 Å", "log10_prefactor": 13.4}, {"step": "Ni(CH3C(O)CHC(CH2)O)* → Ni* + CH3C(O)CHC(CH2)O*", "rev-vdW-DF2": [0.57, 0.85, 4.1, 5.7, 6.8], "r²SCAN+rVV10": [0.6, 0.94, 3.2, 4.9, 6.1], "optB88-vdW": [0.65, 0.84, 4.2, 5.8, 6.8], "RPBE": [0.79, 0.92, 3.3, 5.0, 6.2], "bonds_at_the_saddle": "Ni–O 2.52 Å", "log10_prefactor": 13.1}, {"step": "CH3C(O)CHC(CH2)O* → CH2C(O)CHC(CH2)O* + H*", "times": "2", "rev-vdW-DF2": [-0.03, 0.59, 7.7, 8.6, 9.2], "r²SCAN+rVV10": [-0.01, 0.77, 5.8, 7.0, 7.9], "optB88-vdW": [0.06, 0.66, 7.0, 8.0, 8.7], "RPBE": [0.25, 0.73, 6.3, 7.4, 8.2], "bonds_at_the_saddle": "C–H 1.47 Å", "log10_prefactor": 13.8}, {"step": "CH2C(O)CHC(CH2)O* → CH2C(O)CHCO* + CH2*", "times": "2", "rev-vdW-DF2": [0.37, 0.98, 4.1, 5.8, 7.0], "r²SCAN+rVV10": [0.48, 1.06, 3.2, 5.1, 6.4], "optB88-vdW": [0.49, 1.02, 3.7, 5.4, 6.7], "RPBE": [0.43, 0.96, 4.3, 5.9, 7.1], "bonds_at_the_saddle": "C–C 2.04 Å", "log10_prefactor": 14.4}, {"step": "CH2C(O)CHCO* → CH2C(CH)O* + CO*", "times": "2", "rev-vdW-DF2": [-0.39, 0.61, 7.4, 8.5, 9.2], "r²SCAN+rVV10": [-0.12, 0.84, 4.9, 6.4, 7.5], "optB88-vdW": [-0.4, 0.62, 7.3, 8.4, 9.2], "RPBE": [-0.54, 0.52, 8.3, 9.2, 9.9], "bonds_at_the_saddle": "C–C 1.86 Å", "log10_prefactor": 13.8}, {"step": "CH2C(CH)O* → CH2CO* + CH*", "times": "2", "rev-vdW-DF2": [-0.19, 0.53, 8.0, 9.0, 9.7], "r²SCAN+rVV10": [0.01, 0.6, 7.3, 8.4, 9.2], "optB88-vdW": [-0.16, 0.54, 7.9, 8.9, 9.6], "RPBE": [-0.27, 0.49, 8.5, 9.4, 10.0], "bonds_at_the_saddle": "C–C 1.92 Å", "log10_prefactor": 13.7}, {"step": "CH2CO* → CHCO* + H*", "times": "2", "rev-vdW-DF2": [-0.42, 0.43, 10.0, 10.6, 11.0], "r²SCAN+rVV10": [-0.39, 0.49, 9.4, 10.1, 10.6], "optB88-vdW": [-0.33, 0.55, 8.8, 9.6, 10.2], "RPBE": [-0.35, 0.49, 9.4, 10.0, 10.5], "bonds_at_the_saddle": "C–H 1.39 Å", "log10_prefactor": 14.4}, {"step": "CHCO* → CO* + CH*", "times": "2", "rev-vdW-DF2": [-0.83, 0.31, 10.2, 10.8, 11.2], "r²SCAN+rVV10": [-0.58, 0.49, 8.3, 9.2, 9.8], "optB88-vdW": [-0.88, 0.3, 10.3, 10.9, 11.2], "RPBE": [-0.91, 0.24, 10.9, 11.4, 11.7], "bonds_at_the_saddle": "C–C 1.80 Å", "log10_prefactor": 13.5}, {"step": "CO* → CO(g)", "times": "4", "rev-vdW-DF2": [2.01, 2.01, -4.7, -1.1, 1.4], "r²SCAN+rVV10": [2.03, 2.03, -4.9, -1.3, 1.2], "optB88-vdW": [1.93, 1.93, -3.9, -0.4, 2.0], "RPBE": [1.48, 1.48, 1.0, 3.6, 5.4], "log10_prefactor": 16.5}, {"step": "CH2* → CH* + H*", "times": "2", "rev-vdW-DF2": [-0.38, 0.29, 10.8, 11.2, 11.5], "r²SCAN+rVV10": [-0.29, 0.35, 10.0, 10.6, 11.0], "optB88-vdW": [-0.36, 0.31, 10.5, 10.9, 11.3], "RPBE": [-0.33, 0.32, 10.4, 10.9, 11.3], "bonds_at_the_saddle": "C–H 1.67 Å", "log10_prefactor": 13.7}, {"step": "2 CH* → C2H2*", "times": "3", "rev-vdW-DF2": [-0.32, 0.75, 5.0, 6.5, 7.4], "r²SCAN+rVV10": [-0.52, 0.66, 6.0, 7.3, 8.1], "optB88-vdW": [-0.28, 0.78, 4.6, 6.1, 7.2], "RPBE": [-0.31, 0.78, 4.7, 6.2, 7.2], "bonds_at_the_saddle": "C–C 1.90 Å", "log10_prefactor": 13.0}, {"step": "C2H2* → CHC* + H*", "times": "3", "rev-vdW-DF2": [0.31, 1.13, 2.9, 4.8, 6.1], "r²SCAN+rVV10": [0.29, 1.13, 2.9, 4.8, 6.2], "optB88-vdW": [0.34, 1.17, 2.4, 4.4, 5.8], "RPBE": [0.39, 1.24, 1.7, 3.9, 5.3], "bonds_at_the_saddle": "C–H 1.77 Å", "log10_prefactor": 14.7}, {"step": "2 H* → H2*, with no saddle by assumption", "times": "11/2", "note": "Many starts of H2* fell apart as they relaxed on the learned potential PET-MAD, so the simulation lets it split and rejoin with no saddle, beside any path that has one. DFT didn't test that.", "reaction_energy_eV": {"rev-vdW-DF2": 0.82, "r²SCAN+rVV10": 0.85, "optB88-vdW": 0.79, "RPBE": 0.76}}, {"step": "H2* → H2(g)", "times": "11/2", "rev-vdW-DF2": [0.26, 0.26, 11.8, 12.2, 12.4], "r²SCAN+rVV10": [0.35, 0.35, 10.9, 11.4, 11.7], "optB88-vdW": [0.2, 0.2, 12.5, 12.7, 12.9], "RPBE": [0.0, 0.0, 13.0, 13.1, 13.1], "log10_prefactor": 14.4}, {"step": "Ni* → Ni(s)", "reaction_energy_eV": {"rev-vdW-DF2": -1.17, "r²SCAN+rVV10": -1.26, "optB88-vdW": -1.11, "RPBE": -1.05}}]}, {"dose": "HCHO", "sum": "3/2 HCHO(g) + 3 CHC* → 3 C2H2(g) + 3/2 CO(g)", "steps": [{"step": "HCHO(g) → HCHO*", "times": "3/2", "rev-vdW-DF2": [-1.02, 0.0, 5.2, 5.1, 5.1], "r²SCAN+rVV10": [-1.3, 0.0, 5.2, 5.1, 5.1], "optB88-vdW": [-1.02, 0.0, 5.2, 5.1, 5.1], "RPBE": [-0.23, 0.0, 2.8, 2.6, 2.5]}, {"step": "HCHO* → HCO* + H*", "times": "3/2", "rev-vdW-DF2": [-0.39, 0.33, 11.1, 11.5, 11.8], "r²SCAN+rVV10": [-0.24, 0.41, 10.2, 10.8, 11.2], "optB88-vdW": [-0.32, 0.41, 10.2, 10.8, 11.2], "RPBE": [-0.35, 0.35, 10.9, 11.3, 11.6], "bonds_at_the_saddle": "C–H 1.55 Å", "log10_prefactor": 14.4}, {"step": "HCO* → CO* + H*", "times": "3/2", "rev-vdW-DF2": [-1.26, 0.21, 11.3, 11.7, 11.9], "r²SCAN+rVV10": [-1.22, 0.16, 11.8, 12.1, 12.2], "optB88-vdW": [-1.21, 0.25, 10.9, 11.3, 11.6], "RPBE": [-1.31, 0.22, 11.2, 11.6, 11.8], "bonds_at_the_saddle": "C–H 1.17 Å", "log10_prefactor": 13.5}, {"step": "CHC* + H* → C2H2*", "times": "3", "rev-vdW-DF2": [-0.31, 0.82, 5.1, 6.6, 7.7], "r²SCAN+rVV10": [-0.29, 0.84, 4.9, 6.5, 7.6], "optB88-vdW": [-0.34, 0.83, 4.9, 6.5, 7.6], "RPBE": [-0.39, 0.85, 4.8, 6.3, 7.5], "bonds_at_the_saddle": "C–H 1.77 Å", "log10_prefactor": 13.8}, {"step": "C2H2* → C2H2(g)", "times": "3", "rev-vdW-DF2": [2.83, 2.83, -12.8, -7.6, -4.0], "r²SCAN+rVV10": [2.99, 2.99, -14.6, -9.1, -5.3], "optB88-vdW": [2.65, 2.65, -10.9, -6.1, -2.7], "RPBE": [1.99, 1.99, -3.9, -0.3, 2.2], "log10_prefactor": 17.2}, {"step": "CO* → CO(g)", "times": "3/2", "values": "as above"}]}]}, "competing_reactions": {"fastest_steps_of_each_reactant_and_ligand": {"Ni(acac)2*": [{"step": "Ni(acac)2* → Ni(CH3C(O)CHC(CH2)O)(acac)* + H*", "values": "as above"}, {"step": "Ni(acac)2* → Ni(acac)* + acac*", "note": "Its lowest proposed path only rose, with no saddle, so the barrier is a lower bound for that path.", "rev-vdW-DF2": [0.31, 0.6, 7.4, 8.6, 9.4], "r²SCAN+rVV10": [0.21, 0.39, 9.7, 10.5, 11.1], "optB88-vdW": [0.26, 0.52, 8.3, 9.3, 10.0], "RPBE": [-0.87, 0.25, 11.2, 11.7, 12.1], "log10_prefactor": 13.9}, {"step": "Ni(acac)2* + H* → Ni(acac)* + Hacac*", "note": "Its top is the highest of several saddles.", "rev-vdW-DF2": [0.78, 1.18, 0.7, 3.1, 4.9], "r²SCAN+rVV10": [0.92, 1.28, -0.3, 2.3, 4.2], "optB88-vdW": [0.71, 1.09, 1.6, 3.9, 5.5], "RPBE": [-0.58, 0.56, 7.3, 8.6, 9.5], "bonds_at_the_saddle": "Ni–O 2.45 Å, O–H 0.99 Å", "log10_prefactor": 13.6}, {"step": "Ni(acac)2* → Ni(acac)2(g)", "rev-vdW-DF2": [2.17, 2.17, -2.7, 1.5, 4.3], "r²SCAN+rVV10": [2.93, 2.93, -10.7, -5.2, -1.3], "optB88-vdW": [2.18, 2.18, -2.7, 1.4, 4.3], "RPBE": [-1.53, 0.0, 13.0, 13.1, 13.1], "log10_prefactor": 20.6}], "HCHO*": [{"step": "HCHO* → HCO* + H*", "values": "as above"}, {"step": "HCHO* → HCHO(g)", "rev-vdW-DF2": [1.02, 1.02, 7.0, 8.7, 9.9], "r²SCAN+rVV10": [1.3, 1.3, 4.0, 6.2, 7.8], "optB88-vdW": [1.02, 1.02, 7.0, 8.7, 9.9], "RPBE": [0.23, 0.23, 13.0, 13.1, 13.1], "log10_prefactor": 17.7}, {"step": "HCHO* → CH2* + O*", "rev-vdW-DF2": [-0.54, 0.82, 5.0, 6.4, 7.4], "r²SCAN+rVV10": [-0.55, 0.79, 5.3, 6.6, 7.6], "optB88-vdW": [-0.46, 0.89, 4.2, 5.7, 6.8], "RPBE": [-0.39, 0.95, 3.6, 5.2, 6.4], "bonds_at_the_saddle": "C–O 1.80 Å", "log10_prefactor": 13.6}], "acac*": [{"step": "acac* → CH3C(O)CHC(CH2)O* + H*", "rev-vdW-DF2": [-0.05, 0.72, 7.3, 8.4, 9.2], "r²SCAN+rVV10": [-0.11, 0.85, 5.8, 7.2, 8.2], "optB88-vdW": [0.0, 0.74, 7.0, 8.2, 9.0], "RPBE": [0.05, 0.65, 7.9, 8.9, 9.7], "bonds_at_the_saddle": "C–H 1.47 Å", "log10_prefactor": 14.7}]}, "the_precursor_alone": {"about": "One dose and purge of the precursor on the clean face at 400 °C, in rev-vdW-DF2's simulation.", "gases_given_off_less_taken_up_per_nm2": {"H2(g)": 11, "CO(g)": 6.3, "Ni(acac)2(g)": -1.6, "CH2CO(g)": 0.056}, "left_on_each_nm2": {"C2*": 4.7, "C*": 0.093}, "one_of_its_routes": "Ni(acac)2(g) → Ni(s) + 4 CO(g) + 7 H2(g) + 3 C2*", "steps": [{"step": "Ni(acac)2(g) → Ni(acac)2*", "values": "as above"}, {"step": "Ni(acac)2* → Ni(CH3C(O)CHC(CH2)O)(acac)* + H*", "values": "as above"}, {"step": "Ni(CH3C(O)CHC(CH2)O)(acac)* → Ni(acac)* + CH3C(O)CHC(CH2)O*", "values": "as above"}, {"step": "Ni(acac)* → Ni(CH3C(O)CHC(CH2)O)* + H*", "values": "as above"}, {"step": "Ni(CH3C(O)CHC(CH2)O)* → Ni* + CH3C(O)CHC(CH2)O*", "values": "as above"}, {"step": "CH3C(O)CHC(CH2)O* → CH2C(O)CHC(CH2)O* + H*", "times": "2", "values": "as above"}, {"step": "CH2C(O)CHC(CH2)O* → CH2C(O)CHCO* + CH2*", "times": "2", "values": "as above"}, {"step": "CH2C(O)CHCO* → CH2C(CH)O* + CO*", "times": "2", "values": "as above"}, {"step": "CH2C(CH)O* → CH2CO* + CH*", "times": "2", "values": "as above"}, {"step": "CH2CO* → CHCO* + H*", "times": "2", "values": "as above"}, {"step": "CHCO* → CO* + CH*", "times": "2", "values": "as above"}, {"step": "CO* → CO(g)", "times": "4", "values": "as above"}, {"step": "CH2* → CH* + H*", "times": "2", "values": "as above"}, {"step": "2 CH* → C2H2*", "times": "3", "values": "as above"}, {"step": "C2H2* → CHC* + H*", "times": "3", "values": "as above"}, {"step": "CHC* → C2* + H*", "times": "3", "rev-vdW-DF2": [0.51, 1.3, 1.0, 3.1, 4.7], "r²SCAN+rVV10": [0.42, 1.28, 1.2, 3.3, 4.8], "optB88-vdW": [0.53, 1.35, 0.4, 2.6, 4.2], "RPBE": [0.57, 1.35, 0.4, 2.7, 4.3], "bonds_at_the_saddle": "C–H 1.46 Å", "log10_prefactor": 14.5}, {"step": "2 H* → H2*, with no saddle by assumption", "times": "7", "values": "as above"}, {"step": "H2* → H2(g)", "times": "7", "values": "as above"}, {"step": "Ni* → Ni(s)", "values": "as above"}]}, "by_thermodynamics": {"about": "Each reactant's most favourable overall reaction by itself or with the film, whatever its rate, among the calculated solids and this network's gases, by rev-vdW-DF2's free energy at 300 °C.", "Ni(acac)2": {"reaction": "Ni(acac)2(g) → Ni(s) + 9/2 C(s) + 2 CO2(g) + 7/2 CH4(g)", "electronic energy, and free energy at 200, 300 and 400 °C with each gas at 1 bar, in eV": {"rev-vdW-DF2": [-2.75, -5.83, -6.41, -6.97], "r²SCAN+rVV10": [-2.54, -5.63, -6.2, -6.77], "optB88-vdW": [-2.71, -5.79, -6.37, -6.93], "RPBE": [-3.05, -6.14, -6.71, -7.27]}, "agreement": "The functionals agree on the sign at 300 °C, where they differ by up to 0.51 eV, or 8% of its mean size."}, "HCHO": {"reaction": "HCHO(g) → 1/2 CO2(g) + 1/2 CH4(g)", "electronic energy, and free energy at 200, 300 and 400 °C with each gas at 1 bar, in eV": {"rev-vdW-DF2": [-1.35, -1.21, -1.19, -1.17], "r²SCAN+rVV10": [-1.45, -1.31, -1.29, -1.28], "optB88-vdW": [-1.33, -1.19, -1.17, -1.15], "RPBE": [-1.36, -1.22, -1.21, -1.19]}, "agreement": "The functionals agree on the sign at 300 °C, where they differ by up to 0.12 eV, or 10% of its mean size."}}, "decomposition_in_the_gas": {"method": "Single points in Gaussian bases in our DFT code, on PBE0-D3(BJ) structures, for the single steps that a search with the learned potential OrbMol-v2 found likeliest. Saddles have transition-state theory's rates, and bonds that break without one a ceiling, from rejoining at every collision. The rates are for 10 Pa of the vapour in 100 Pa of N2, and are forward ones alone, so less is lost where the products rejoin. Surfaces, chains and routes of several steps aren't counted, and can be far faster. Against 5 measured rates of silanes' and aluminium alkyls' eliminations at high pressure, the rates were off by a mean factor of 18.1 in ωB97M-V, 19.8 in PBE0-D3(BJ) and 86.0 in r²SCAN-D4. As free-energy barriers, in ωB97M-V, 8 differences between them of over 0.2 eV (0.68 on average) were 29% off, and 100% had the right sign. So ωB97M-V missed our pass mark (tenfold, with differences under 50% off and 85% right in sign). No transition metal's rate was checked, nor the slowing at low pressure. These rates aren't in the simulation.", "Ni(acac)2": {"fastest_at_400_°C": "Ni(acac)2 → Ni(acac)(CH3) + CH3C(O)CHCO", "doubts": ["Some of these results are doubtful; see the notes after them."], "log10 of a ceiling on the calculated channels' forward rate per second at 200, 300 and 400 °C": {"ωB97M-V": [-10.2, -6.0, -3.0], "PBE0-D3(BJ)": [-9.4, -5.3, -2.4], "r²SCAN-D4": [-10.0, -4.3, -0.3], "ωB97M(2)": [-12.4, -6.2, -1.9], "CCSD(T)": [-10.5, -4.7, -0.6]}, "notes_on_the_results": {"doubts": ["The fastest channel, Ni(acac)2 → Ni(acac)(CH3) + CH3C(O)CHCO, needs a change of spin, so its real rate may be lower by many powers of ten.", "ωB97M-V's barrier of Ni(acac)2 → Ni(acac)(CH3) + CH3C(O)CHCO is 31 kJ/mol above CCSD(T)'s 192 (both electronic), so the main value is unsure."]}}, "HCHO": {"fastest_at_400_°C": "HCHO → CO + H2", "log10 of the calculated channels' forward rate per second at 200, 300 and 400 °C": {"ωB97M-V": [-27.2, -20.6, -16.0], "PBE0-D3(BJ)": [-26.6, -20.1, -15.5], "r²SCAN-D4": [-25.1, -18.9, -14.5], "ωB97M(2)": [-28.1, -21.3, -16.5], "CCSD(T)": [-27.1, -20.5, -15.9]}}}}, "simulated_growth": {"about": "Simulated every 25 °C. Growth is the metal's atoms a nm² in the last cycle, and counts from 0.15. It's unlimited, as in chemical vapour deposition, if it's over 30 or if a dose of the precursor by itself still deposits over a quarter as much after 200 to 1,900 s of it, on the shared steps, which lack any traps or routes that this cycle's add. That deposit may then still be changing, by tenfold or more. What one reactant deposits otherwise is named at about that share, and etching is a net loss of the metal. Such rates assume an endless supply of gas. Self-limited growth needn't be saturated, since the cycle may clear the residues that stop a reactant by itself. A window is where growth is self-limited, the metal's share of the deposit is within 9 at.% of the film's, the precursor doesn't go on depositing with its residues, and no foreign solid is named. One is named only if it's favoured at the end of every dose (in unlimited growth, of the precursor's), among the elements and the incomplete set of compounds, nearly all binary, that were calculated. The face also has to hold over one atom a nm² of each of its foreign elements, even if only in whole ligands, so a solid may be favoured within a window too. Of several, the one that gains most for each of its atoms is named, though another may be more stable. All four functionals put every checked deposition from a halide, a carbonyl or RuO4 too far uphill, by about half of its enthalpy's mean size, so a lack of growth, or etching, may be false even where they agree.", "doubt": "With no Hubbard U, rev-vdW-DF2 forms NiO from its elements with a static energy of -1.50 eV, 40% less in size than r²SCAN+rVV10's -2.51, so it may miss an oxide. The precursor's carbon has no sink in the model's main runs, so any that stays shuts the face, and limits the growth by assumption. A lack of deposition by the precursor alone, or a window's upper end, is therefore no sign that it's stable. In the other limit, if its carbon can also become graphite with no barrier, which may be too easy, the precursor alone first goes on depositing at 225 °C in rev-vdW-DF2. Only bare C atoms and chains become graphite, so any other fragments can jam the face, and delay that by over 100 K.", "rev-vdW-DF2": {"outcomes": {"50 to 225 °C": "no growth of Ni, with solid C favoured", "250 to 650 °C": "self-limited growth, with solid C favoured"}, "°C": [100, 150, 200, 250, 300, 350, 400], "Ni in a cycle": [0, 0, 0.025, 0.31, 0.52, 0.48, 0.35], "Ni from the precursor alone, with no sink for its carbon": [0, 0, 0, 0, 0, 0, 0], "Ni from the precursor alone, if its residues can form solids, and its carbon graphite, with no barrier": [0, 0, 0.069, 2.1, 30, 280, 1900], "C left in broken ligands by its first dose": [9.5, 9.5, 9.4, 9.0, 9.5, 9.5, 9.5], "at_225_°C_where_the_cycles_give_no_growth": {"left_on_each_nm2": {"CO*": 4.1, "CHC*": 2.1, "C2*": 0.49, "O*": 0.48}, "most_limiting_step": "C2H2* → C2H2(g), in the dose and purge of HCHO. Its barrier on the bare face is 2.83 eV. Made ten times faster both ways, it raises the growth a few cycles later from 0.1 to 0.17, the most of 14 tried that pile up no residue. Over the last 20 of 200 more cycles the mean growth is 0.17 with that haste, and 0.1 without."}}, "r²SCAN+rVV10": {"outcomes": {"50 to 225 °C": "no growth of Ni, with solid C favoured", "250 to 300 °C": "self-limited growth, with solid C favoured", "325 to 350 °C": "no growth of Ni, with solid C favoured", "375 to 550 °C": "self-limited growth, with solid C favoured", "575 to 650 °C": "no growth of Ni, with solid C favoured"}, "°C": [100, 150, 200, 250, 300, 350, 400], "Ni in a cycle": [0, 0, 0, 0.2, 0.17, 0.12, 0.22], "Ni from the precursor alone, with no sink for its carbon": [0, 0, 0, 0, 0, 0, 0], "Ni from the precursor alone, if its residues can form solids, and its carbon graphite, with no barrier": [0, 0.014, 0.41, 8.4, 110, 990, 6300], "C left in broken ligands by its first dose": [8.1, 9.5, 9.5, 9.5, 9.5, 9.5, 9.5], "at_225_°C_where_the_cycles_give_no_growth": {"left_on_each_nm2": {"CHC*": 3.2, "O*": 1.1, "C2*": 0.92, "CO*": 0.47}, "most_limiting_step": "CH2CH* + H* → C2H4*, in the dose and purge of HCHO. Its barrier on the bare face is 0.58 eV. Made ten times faster both ways, it raises the growth a few cycles later from 0.068 to 0.62, the most of 25 tried that pile up no residue. Over the last 20 of 200 more cycles the mean growth is 0.62 with that haste, and 0.068 without."}}, "optB88-vdW": {"outcomes": {"50 to 200 °C": "no growth of Ni, with solid C favoured", "225 to 650 °C": "self-limited growth, with solid C favoured"}, "°C": [100, 150, 200, 250, 300, 350, 400], "Ni in a cycle": [0, 0, 0.099, 0.74, 1.0, 1.1, 0.91], "Ni from the precursor alone, with no sink for its carbon": [0, 0, 0, 0, 0, 0, 0], "Ni from the precursor alone, if its residues can form solids, and its carbon graphite, with no barrier": [0, 0.018, 0.35, 8.0, 100, 850, 5300], "C left in broken ligands by its first dose": [9.7, 9.5, 9.4, 9.4, 9.5, 9.5, 9.5], "at_200_°C_where_the_cycles_give_no_growth": {"left_on_each_nm2": {"CO*": 4.5, "CHC*": 2.0, "O*": 1.2, "C2*": 0.3}, "most_limiting_step": "C2H2* → C2H2(g), in the dose and purge of HCHO. Its barrier on the bare face is 2.65 eV. Made ten times faster both ways, it raises the growth a few cycles later from 0.099 to 0.16, the most of 22 tried that pile up no residue. Over the last 20 of 200 more cycles the mean growth is 0.16 with that haste, and 0.099 without."}}, "RPBE": {"outcomes": {"50 to 125 °C": "no growth of Ni, with solid C favoured", "150 to 650 °C": "no growth of Ni"}, "°C": [100, 150, 200, 250, 300, 350, 400], "Ni in a cycle": [0, 0, 0, 0, 0, 0, 0], "Ni from the precursor alone, with no sink for its carbon": [0, 0, 0, 0, 0, 0, 0], "Ni from the precursor alone, if its residues can form solids, and its carbon graphite, with no barrier": [0, 0, 0, 0, 0, 0, 0], "C left in broken ligands by its first dose": [0, 0, 0, 0, 0, 0, 0], "at_400_°C_where_the_cycles_give_no_growth": {"left_on_each_nm2": {"O*": 0.075}}}, "rev-vdW-DF2, if every adsorbate crowds every other": {"50 to 250 °C": "no growth of Ni, with solid C favoured", "275 to 650 °C": "self-limited growth, with solid C favoured"}}, "one_simulated_cycle": {"about": "Cycle 4 of rev-vdW-DF2's simulation at 325 °C, on each nm². Only the largest amounts are given.", "doses": [{"dose": "Ni(acac)2", "gases_given_off_less_taken_up": {"H2(g)": 3.4, "CO(g)": 2.2, "Ni(acac)2(g)": -0.5, "CH2CO(g)": 0.021}, "left_after_its_purge": {"C2*": 4.2, "CHC*": 0.5, "O*": 0.16, "C*": 0.055}}, {"dose": "HCHO", "gases_given_off_less_taken_up": {"HCHO(g)": -7900, "H2(g)": 7900, "CO(g)": 7900, "C2H2(g)": 2.8, "CO2(g)": 2.8, "C2H4(g)": 0.046, "H2O(g)": 0.033}, "left_after_its_purge": {"C2*": 2.9, "O*": 0.36, "CHC*": 0.33, "C*": 0.1}}]}, "simulated_window_up_to_400_°C": {"rev-vdW-DF2": "none", "r²SCAN+rVV10": "none", "optB88-vdW": "none", "RPBE": "none", "agreement": "No functional has one.", "rev-vdW-DF2, if every adsorbate crowds every other": "none", "self-limited growth, without the window's other conditions": {"rev-vdW-DF2": "250 to 400 °C", "r²SCAN+rVV10": "250 to 300 and 375 to 400 °C", "optB88-vdW": "225 to 400 °C", "RPBE": "none"}}}